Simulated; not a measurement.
{"formula": "Mg2NiO3", "space_group": "Immm", "property": "lattice thermal conductivity", "of": {"temperature_K": 600}, "method": {"name": "the phonons' Boltzmann equation with three-phonon, four-phonon and isotope scattering but none by spins, and wave-like tunnelling between branches, on forces from r²SCAN+U", "program": "The DFT code, phono3py 4.13 and FourPhonon 1.3, with our own scripts for the force constants", "known_error": "In our test of r²SCAN near 300 K on 44 crystals that are bonded in three dimensions, it lay typically 13% above single crystals' measured values and 50% above polycrystals', and one in ten was off by a factor of 2. None of those was a metal or a magnet, or held hydrogen."}, "notes": ["The crystal is taken as perfectly ordered, and any mixing of its elements on one kind of site, as in a solid solution, would usually lower the conductivity, and greatly if their masses differ widely.", "The conductivity is a mean over directions, for the perfect lattice as it is at 0 K, whether or not that survives to this temperature.", "The force constants were fitted to the forces in 76 randomly displaced supercells, with Born charges found by perturbation theory with PBEsol+U, on the crystal as relaxed in that, with a U of 6.2 eV on Ni.", "The strongest bonds set the cubic forces' share, which says little of a loosely held atom.", "The carriers' medians are weighted by the heat that each mode carries, and that of the free path needn't be the product of the other two. These medians follow whichever modes still carry the heat, so more scattering can raise them.", "Branches are counted from the lowest at each wavevector.", "The phonons' mesh has 2,210 wavevectors, and a listed mode's share of the heat is that of all its equivalent wavevectors together. The modes nearest Γ also stand for the longer waves that the mesh misses, so their shares, and those of the lowest frequencies, depend on the mesh.", "Tunnelling between branches is in the conductivity, and is left out of the shares of the heat and of the medians.", "The grains' walls are taken to scatter every phonon. The values by axis within one grain have the bulk crystal's tunnelling.", "The heat capacity and the diffusivity too are the vibrations' alone.", "Wavevectors q are in the reciprocal axes of the conventional cell.", "The remaining notes are on the crystal's structure and ground state.", "In our tests on oxides of divalent Mn or Ni, the gap in r²SCAN with a U was mostly too narrow, by up to 1.8 eV.", "r²SCAN+U can choose the wrong magnetic order, or give one to a crystal that really has none."], "structure": {"cell": {"a": 2.971, "b": 4.194, "c": 8.877}, "sites": [["Mg", "4i", 0, 0, 0.3348], ["Ni", "2a", 0, 0, 0], ["O", "2d", 0.5, 0, 0.5], ["O", "4j", 0.5, 0, 0.1681]], "relaxed_in": "r²SCAN+U (U = 2.4 eV on Ni)", "starting_structure": "a calculated one from the Open Quantum Materials Database"}, "values": {"conductivity_W_per_m_K": 14, "conductivity_by_axis_W_per_m_K": {"a": 16, "b": 14, "c": 13}, "isotopically_pure_conductivity_W_per_m_K": 14, "conductivity_in_100_nm_grains_W_per_m_K": 8.3, "conductivity_by_axis_within_one_100_nm_grain_W_per_m_K": {"a": 10, "b": 7.7, "c": 7.1}, "frequency_below_which_heat_is_carried_in_100_nm_grains_cm-1": {"50%": 164, "90%": 404}, "percent_of_heat_by_the_lowest_three_branches_in_100_nm_grains": 62, "lattice_thermal_diffusivity_mm2_per_s": 3.4, "isochoric_heat_capacity_MJ_per_m3_K": 4.17, "heat_carriers": {"median_free_path_nm": 44, "median_speed_km_per_s": 5.0, "median_lifetime_ps": 8.1, "percent_of_heat_capacity_that_carries_half_the_heat": 0.37}, "frequency_below_which_heat_is_carried_cm-1": {"50%": 99, "90%": 338}, "percent_of_heat_by_frequency_cm-1": {"0 to 50": 21, "50 to 100": 29, "100 to 150": 17, "150 to 200": 8, "200 to 250": 3, "250 to 300": 6, "300 to 350": 5, "350 to 400": 3, "400 to 450": 3, "over 450": 3}, "percent_of_heat_by_branch": {"1": 19, "2": 43, "3": 15, "4": 2, "5": 3, "6": 4, "7 to 18": 13}, "modes_that_carry_the_most_heat": [{"branch": 2, "at": "q = (0, 1/13, 0)", "equivalent_wavevectors": 2, "frequency_cm-1": 33, "speed_km_per_s": 5.3, "lifetime_ps": 250, "percent_of_heat": 5.5}, {"branch": 2, "at": "q = (1/17, 0, 0)", "equivalent_wavevectors": 2, "frequency_cm-1": 35, "speed_km_per_s": 5.3, "lifetime_ps": 200, "percent_of_heat": 5.0}, {"branch": 1, "at": "q = (0, 1/13, 0)", "equivalent_wavevectors": 2, "frequency_cm-1": 32, "speed_km_per_s": 5.3, "lifetime_ps": 220, "percent_of_heat": 4.8}, {"branch": 2, "at": "q = (0, 0, 1/5)", "equivalent_wavevectors": 2, "frequency_cm-1": 39, "speed_km_per_s": 5.2, "lifetime_ps": 160, "percent_of_heat": 4.6}, {"branch": 2, "at": "q = (1/17, 1/13, 1/5)", "equivalent_wavevectors": 8, "frequency_cm-1": 63, "speed_km_per_s": 5.2, "lifetime_ps": 44, "percent_of_heat": 3.4}, {"branch": 1, "at": "q = (1/17, 0, 1/5)", "equivalent_wavevectors": 4, "frequency_cm-1": 52, "speed_km_per_s": 5.1, "lifetime_ps": 78, "percent_of_heat": 3.4}, {"branch": 2, "at": "q = (1/17, 0, 1/5)", "equivalent_wavevectors": 4, "frequency_cm-1": 54, "speed_km_per_s": 5.2, "lifetime_ps": 52, "percent_of_heat": 2.3}, {"branch": 3, "at": "q = (0, 1/13, 1/5)", "equivalent_wavevectors": 4, "frequency_cm-1": 84, "speed_km_per_s": 8.5, "lifetime_ps": 19, "percent_of_heat": 2.2}], "heat_capacity_weighted_anharmonic_linewidth_percent_of_frequency": 2.4, "cubic_forces_at_classical_thermal_displacements_percent_of_harmonic": 21, "four_phonon_percent_of_heat_carrying_phonons_scattering": 13, "tunnelling_percent_of_conductivity": 4}, "ground_state": {"method": "r²SCAN+U", "program": "dft", "energy_above_hull_meV_per_atom": 3, "magnetic_order": "antiferromagnetic"}, "notes_on_the_results": {"notes": ["The forces are those of the antiferromagnetic state that was calculated, at 0 K. Its spins then have less symmetry than the crystal, so the fit averages the force constants over their domains, and misses the harmonic forces by 0.6%. Heat that the spins carry is left out, and so is their scattering of phonons. That scattering would lower the lattice's part, above all where the spins are disordered. In our test at 300 K, MnF₂, MnO and MnTe, and NiO and Fe₂O₃ with a U, came out at 0.7 to 1.4 times their measured conductivities, but Cr₂O₃ at 3.4 times.", "The conductivity would be 17% higher without four-phonon scattering, and unchanged in the relaxation-time approximation.", "Our own correction for the longest sound waves, which phono3py's mesh samples poorly, gives 14% of the conductivity.", "Tunnelling isn't calculated again for the mean values without four-phonon scattering, with one isotope of each element and in grains, but is held at 0.61 W/(m K).", "By the fitted force constants, the lowest optical mode at Γ is 233 cm⁻¹, moving the atoms mostly along a, with 56% of its kinetic energy on Ni and 37% on Mg; and the lowest mode of the waves that double the cell, at the zone-boundary point q = (0, 0, 1), is 155 cm⁻¹, moving the atoms mostly along a, with 81% of its kinetic energy on Ni and 12% on O.", "A separate calculation of its harmonic spectrum, by frozen waves, found no imaginary mode at its own wavevectors."]}, "run_times": {"this_property": ["Drawing of randomly displaced supercells: 2 s on 4 vCPUs (Intel Xeon).", "r²SCAN+U single point, 78 runs (spin-polarised): from 9 s (36 atoms, 12 k-points) to 50 s (60 atoms, 10 k-points) on 16 vCPUs, summing to 22 min.", "r²SCAN+U single point, 2 runs (36 atoms, 2×2×2 k-mesh, spin-polarised): 17 to 18 s each on 4 vCPUs (AMD EPYC).", "PBEsol+U single point (12 atoms, 120 k-points, spin-polarised): 13 s on 4 vCPUs (AMD EPYC).", "PBEsol+U single point (12 atoms, 400 k-points, spin-polarised): 11 s on 16 vCPUs (AMD EPYC).", "PBEsol+U relaxation (12 atoms, 120 k-points, spin-polarised, 5 steps): 7 s on 16 vCPUs (AMD EPYC).", "PBEsol+U single point with band energies, 3 runs (12 atoms, 400 k-points, spin-polarised): from 9 s (bands at 35 k-points) to 14 s (bands at 169 k-points) on 16 vCPUs (AMD EPYC), summing to 32 s.", "PBEsol+U DFPT permittivity and Born charges with their ground state (12 atoms, 120 k-points, 320-point k-mesh for the field's response in a reduced basis, 512-point k-mesh for the sum of the electric susceptibility, spin-polarised): 3.5 min on 16 vCPUs (AMD EPYC).", "phono3py and FourPhonon, phonon Boltzmann transport with three-phonon scattering and randomly sampled four-phonon processes, after a fit of force constants to given forces (6 atoms, 2,210 three-phonon q-points): 6.4 min on 16 vCPUs (AMD EPYC).", "Together these used 8.8 vCPU-hours."]}}